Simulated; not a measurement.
{"formula": "Ba2AgAl7", "space_group": "P-4m2", "property": "electric field gradients and quadrupole couplings", "method": {"name": "r²SCAN", "program": "dft", "known_error": "In our tests on 74 crystals, 83 quadrupole couplings of various elements lay typically 10% from the measured ones, and within 25% four times in five, though small ones can be far off."}, "notes": ["The gradients are for atoms at rest. Vzz is the tensor's principal value of largest size. A coupling is the size of eQVzz/h, for the isotope's tabulated quadrupole moment Q (Stone, IAEA, INDC(NDS)-0833, 2021). A site's number counts its element's sites in the structure's order."], "caution": "Some of these results are doubtful; see the notes after them.", "structure": {"cell": {"a": 4.555, "c": 11.385}, "sites": [["Ba", "2g", 0, 0.5, 0.252], ["Ag", "1a", 0, 0, 0], ["Al", "1b", 0.5, 0.5, 0], ["Al", "1c", 0.5, 0.5, 0.5], ["Al", "1d", 0, 0, 0.5], ["Al", "2g", 0, 0.5, 0.6323], ["Al", "2g", 0, 0.5, 0.8731]], "relaxed_in": "r²SCAN", "starting_structure": "a calculated one from the Alexandria database"}, "values": {"sites": {"Ba": {"Vzz_1e21_V_per_m2": -2.91, "asymmetry": 0.8, "isotope": "137Ba", "quadrupole_coupling_size_MHz": 16.6, "highest_NQR_line_MHz": 9.14}, "Ag": {"Vzz_1e21_V_per_m2": -3.03, "asymmetry": 0.0}, "Al1": {"Vzz_1e21_V_per_m2": -1.74, "asymmetry": 0.0, "Vzz_axis": "along c", "isotope": "27Al", "quadrupole_coupling_size_MHz": 6.18, "highest_NQR_line_MHz": 1.85}, "Al2": {"Vzz_1e21_V_per_m2": -2.09, "asymmetry": 0.0, "Vzz_axis": "along c", "isotope": "27Al", "quadrupole_coupling_size_MHz": 7.41, "highest_NQR_line_MHz": 2.22}, "Al3": {"Vzz_1e21_V_per_m2": -2.14, "asymmetry": 0.0, "Vzz_axis": "along c", "isotope": "27Al", "quadrupole_coupling_size_MHz": 7.57, "highest_NQR_line_MHz": 2.27}, "Al4": {"Vzz_1e21_V_per_m2": -0.41, "asymmetry": 0.26, "Vzz_axis": "along c (towards a neighbouring Al)", "isotope": "27Al", "quadrupole_coupling_size_MHz": 1.44, "highest_NQR_line_MHz": 0.425}, "Al5": {"Vzz_1e21_V_per_m2": -0.52, "asymmetry": 0.7, "Vzz_axis": "at right angles to c", "isotope": "27Al", "quadrupole_coupling_size_MHz": 1.84, "highest_NQR_line_MHz": 0.511}}}, "ground_state": {"method": "r²SCAN", "program": "dft", "energy_above_hull_meV_per_atom": 20, "magnetic_order": "none"}, "notes_on_the_results": {"notes": ["By Löwdin's projections, Al1's p orbital along the axis of Vzz holds 0.80 electrons, and the two across it 0.73 each on average; Al2's p orbital along the axis of Vzz holds 0.78 electrons, and the two across it 0.64 each on average; Al3's p orbital along the axis of Vzz holds 0.78 electrons, and the two across it 0.64 each on average. These counts move charge from anions to cations, so they compare only between sites with like neighbours, and to about 0.03 electron. In our tests an imbalance of under 0.2 electron followed the gradient poorly.", "At Ba and Ag, a coarser mesh of k-points may change the gradient by up to a quarter, or by 0.04 × 10²¹ V/m² where it is small."]}, "run_times": {"this_property": ["r²SCAN single point with electric field gradients (10 atoms, 1,620 k-points): 12 s on 16 vCPUs (AMD EPYC).", "r²SCAN single point with electric field gradients (10 atoms, 784 k-points): 27 s on 4 vCPUs (AMD EPYC).", "r²SCAN single point (10 atoms, 384 k-points): 16 s on 4 vCPUs (AMD EPYC).", "Together these used 6.1 vCPU-minutes."]}}